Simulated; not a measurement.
{"step": "Ru(cyclo[CCHCHCHCH])(C2H5)(CO)2* → Ru(C2H5)(CO)2* + cyclo[CCHCHCHCH]*", "face": "Ru(0001)", "about": "Part of a network of reactions for the thermal atomic layer deposition of Ru on itself. The slab was cut from the crystal at rev-vdW-DF2's lattice (a = 2.711, c = 4.276 Å), and is 6.4 Å thick, with its lowest 50% of atoms held. In rev-vdW-DF2's tests of this slab with Cl, CO and an adatom, a finer k-mesh than the energies' moved an energy of adsorption by up to 0.01 eV (0.5%), a wider cell (where the site was the same) by 0.01 eV (0.6%), and more held layers by 0.07 eV (3.3%), where the percentages are of those energies' mean size.", "method": "Plane-wave PAW DFT in our DFT code. rev-vdW-DF2 made the structures and vibrations, from starts that learned potentials proposed, and r²SCAN+rVV10, optB88-vdW and RPBE are single points on those structures. optB88-vdW is close kin to rev-vdW-DF2, so their agreement shows little, and RPBE has no dispersion, so it binds large fragments too weakly. A star marks what is adsorbed. Each fragment is alone in its cell on a clean face, where a film that grows is crowded and rough. Energies are electronic, with no zero-point energy unless they say so. The slab is Ru100, with its lowest 50 atoms held, in a cell of 1.59 nm² by 25 Å, with a dipole correction. Its k-mesh is 2×2 shifted for structures and 3×3 shifted for energies, which are extrapolated from a Gaussian smearing of 0.2 eV. Each energy had a search for lower electronic states. rev-vdW-DF2's also tested for a magnet, and the other methods have spin only where it found one. Wavenumbers are with the slab held still, so by the reduced mass the stretch of a bond to one of its atoms is too low, by up to about half where that atom is much the lighter. Reactants and products are each at their lowest found, and apart, from runs that aren't among those timed here. Atoms count as bonded within 1.22 times the sum of their covalent radii plus 0.1 Å, and hollows of different stacking aren't told apart.", "search": "The learned potential PET-MAD began 32 scans, and refined the lowest, which it also tried at 24 other places. Another learned potential climbed from 32 copies of the lowest tops. DFT tried 4 of the lowest paths, and a lower one may exist. Moves between sites and conformers are taken to be faster than the step. One calculator jumped between all these structures, which is the likely cause of any warning on its trajectory's energy.", "known_errors": ["Against 15 barriers of small molecules on Ru, Rh, Ir and NiAl, derived from measurements (three are those of functionals that match molecular beams, one of them RPBE), the mean absolute error was 0.41 eV (46% of the mean size) in rev-vdW-DF2, 0.50 (55%) in r²SCAN+rVV10, 0.35 (39%) in optB88-vdW and 0.16 (18%) in RPBE. On average rev-vdW-DF2 put the 7 from the gas 0.56 eV (77%) too low, the 5 splittings on the surface 0.29 eV (31%) too low and the 3 recombinations 0.28 eV (22%) too high. In rev-vdW-DF2, 29 differences between them of over 0.2 eV (0.87 on average) were 58% off, and 86% had the right sign. So rev-vdW-DF2 missed our pass mark (0.2 eV and 25%, with differences under 50% off and 85% right in sign). RPBE met it. Trends between faces are barely tested. No measured case had a halogen, a precursor or a large ligand, or was on Mo or a silicide.", "In all 26 whole reactions that were checked against tabulated enthalpies (of metal halides, carbonyls and RuO₄), all four methods put the way from the gaseous precursor to the film too far uphill, by a mean 1.6 to 1.9 eV a molecule (47% to 57% of the mean size). Their spread doesn't show this error, and how it's shared among the steps is unknown.", "A random 162 steps were searched again on PET-MAD alone, about three times as hard and from another seed. In rev-vdW-DF2 its top was over 0.1 eV lower (about 14% of a typical barrier) in 24, and that much higher in 11. Only 10 of the lower ones were converged saddles that lead to the products, and those were at most 0.5 eV lower.", "As a test of the program alone, VASP made r²SCAN+rVV10 single points on the same structures for 1099 steps of smaller fragments without spin. Its barriers differed from our DFT code's by a mean 0.004 eV (0.6% of their mean size), and by at most 0.03."], "outcome": "The top is a saddle that was converged on DFT's forces, with a negative curvature along its mode. DFT relaxations from its two sides gave the structures before and after it. Those could stop at 0.05 eV/Å, so either may be a shelf and no true minimum.", "top_above_the_reactants_eV": {"rev-vdW-DF2": 1.14, "r²SCAN+rVV10": 1.18, "optB88-vdW": 1.17, "RPBE": 1.13, "range": "0.05 eV, 4% of their mean size (0.04 eV without RPBE)"}, "reaction_energy_eV": {"rev-vdW-DF2": 0.67, "r²SCAN+rVV10": 0.71, "optB88-vdW": 0.59, "RPBE": 0.23, "range": "0.48 eV, 87% of their mean size (0.12 eV without RPBE)", "signs": "agree"}, "rates": {"about": "By transition-state theory, at kT/h over the highest in free energy of the top and the two sides, with no tunnelling, diffusion or count of equivalent paths. Where two fragments meet, a constant is per site, and is to be multiplied by both coverages. The adsorbate's atoms vibrate harmonically on a rigid slab, with imaginary modes and those under 50 cm⁻¹ raised to that, which understates the entropy of what is loosely bound.", "°C": [200, 300, 400], "forward": {"rev-vdW-DF2_zero_point_change_to_the_top_eV": -0.05, "rev-vdW-DF2_prefactor_over_the_top_at_300_°C_per_s": "6.0e+12", "log10_rate_constant_per_s": {"rev-vdW-DF2": [1.2, 3.3, 4.7], "r²SCAN+rVV10": [0.7, 2.8, 4.3], "optB88-vdW": [0.8, 2.9, 4.4], "RPBE": [1.2, 3.3, 4.7], "range": [0.5, 0.5, 0.4], "range_without_RPBE": [0.5, 0.5, 0.4]}}, "backward": {"rev-vdW-DF2_zero_point_change_to_the_top_eV": -0.03, "rev-vdW-DF2_prefactor_over_the_top_at_300_°C_per_s": "3.3e+11", "log10_rate_constant_per_s": {"rev-vdW-DF2": [6.9, 7.7, 8.2], "r²SCAN+rVV10": [6.8, 7.6, 8.2], "optB88-vdW": [5.6, 6.6, 7.4], "RPBE": [2.2, 3.8, 4.9], "range": [4.7, 3.9, 3.3], "range_without_RPBE": [1.3, 1.1, 0.8]}}}, "in_rev-vdW-DF2": {"apart": {"Ru(cyclo[CCHCHCHCH])(C2H5)(CO)2*": "Ru to 3 Ru; C to 1 Ru (×5); C to 3 Ru", "Ru(C2H5)(CO)2*": "Ru to 3 Ru; C to 1 Ru (×2)", "cyclo[CCHCHCHCH]*": "C to 3 Ru; C to 1 Ru (×4)"}, "along_the_path": {"before": {"eV_against_the_top_on_the_structures_mesh": -0.84, "parting_Ru1–C9_Å": 2.02, "bonded": "Ru to 3 Ru; C to 1 Ru (×4); O to 1 Ru; C to 3 Ru"}, "top": {"eV_against_the_top_on_the_structures_mesh": 0.0, "parting_Ru1–C9_Å": 2.92, "bonded": "Ru to 3 Ru; C to 2 Ru; C to 1 Ru (×3); C to 3 Ru (×2); O to 1 Ru"}, "after": {"eV_against_the_top_on_the_structures_mesh": -0.17, "parting_Ru1–C9_Å": 3.55, "bonded": "Ru to 4 Ru; C to 3 Ru (×3); C to 1 Ru (×4); O to 1 Ru"}}, "at_the_top": {"bonds_to_the_slab_Å": {"Ru1–Ru(s)": [2.56, 2.68, 2.73], "C9–Ru(s)": [2.11, 2.31], "C10–Ru(s)": [2.12], "C14–Ru(s)": [2.37], "C16–Ru(s)": [2.12], "C18–Ru(s)": [2.12, 2.28, 2.38], "O19–Ru(s)": [2.21], "C20–Ru(s)": [2.02, 2.11, 2.11]}, "own_bonds_Å": {"Ru1–C2": 2.08, "Ru1–C5": 2.38, "C2–C5": 1.49, "Ru1–H8": 1.94, "C5–H8": 1.18, "C9–C10": 1.49, "C10–C12": 1.46, "C12–C14": 1.43, "C9–C16": 1.48, "C14–C16": 1.48, "Ru1–C18": 1.93, "C18–O19": 1.24, "Ru1–O21": 2.18, "C20–O21": 1.26}, "bader_charge_e": -1.27, "bader_charges_e": {"Ru1": 0.62, "C2": -0.12, "C5": -0.04, "C9": -0.29, "C10": -0.14, "C12": -0.1, "C14": -0.12, "C16": -0.14, "C18": 0.46, "O19": -1.07, "C20": 0.36, "O21": -1.06}, "work_function_eV": {"clean": 5.29, "with_it": 4.59}, "d_band_centre_of_the_bonded_atoms_when_clean_eV": -1.46, "largest_move_of_a_slab_atom_Å": 0.27, "wavenumbers_cm-1": "88i 64 77 83 107 118 136 152 157 172 187 230 272 282 292 308 340 349 371 376 387 399 416 503 506 590 611 696 703 731 740 763 773 838 855 913 923 944 989 1027 1030 1051 1072 1115 1201 1216 1290 1312 1340 1342 1397 1429 1451 1537 2235 2967 2999 3041 3068 3075 3080 3093 3105", "structure_Å": "Ru1 0.00 0.00 2.22; C2 0.45 -0.41 4.20; H3 -0.41 -0.88 4.69; H4 1.38 -0.94 4.38; C5 0.50 1.09 4.27; H6 -0.34 1.54 4.82; H7 1.46 1.49 4.62; H8 0.43 1.60 3.22; C9 2.89 0.04 1.76; C10 4.08 -0.80 2.07; H11 4.02 -1.78 2.53; C12 5.21 0.10 2.27; H13 6.17 -0.21 2.68; C14 4.75 1.45 2.25; H15 5.27 2.27 2.75; C16 3.28 1.43 2.04; H17 2.63 2.19 2.47; C18 0.48 -1.80 1.73; O19 0.51 -2.95 2.21; C20 -2.41 -0.16 1.40; O21 -2.14 0.01 2.62; Ru(s) -0.98 -0.96 0.06; Ru(s) 1.70 -0.88 0.27; Ru(s) 0.38 1.49 0.02; Ru(s) 3.08 1.44 -0.07; Ru(s) 4.44 -0.97 -0.02; Ru(s) 5.77 1.39 0.11; Ru(s) 0.39 -3.33 0.03; Ru(s) -2.35 1.47 0.07; Ru(s) -3.74 -0.96 0.11"}}, "notes": ["Whatever has over nine atoms other than H is in a wider cell than the rest. Each energy is taken against its own cell's clean slab."], "doubts": ["Some of these results are doubtful; see the notes after them."], "notes_on_the_results": {"doubts": ["Ru(cyclo[CCHCHCHCH])(C2H5)(CO)2* has a ligand that touches its Ru only by another atom than the usual C, which is 2.70 Å away.", "Ru(cyclo[CCHCHCHCH])(C2H5)(CO)2* has a ring that lies on the slab, and holds its Ru by only one carbon, so it's well on the way to splitting."]}, "run_times": ["a search for a fragment's poses with the learned potential PET-MAD (121 atoms): 598 s on 16 vCPUs (AMD EPYC).", "a search for a step's saddles with the learned potential PET-MAD (121 atoms): 1,400 s on 16 vCPUs (AMD EPYC).", "rev-vdW-DF2 search for a saddle and its ends in our DFT code, with the learned potential PET-MAD choosing the steps, 2 runs (121 atoms): 1,397 to 2,444 s each on 16 vCPUs (AMD EPYC).", "rev-vdW-DF2 relaxation of a slab in our DFT code (100 atoms): 82 s on 16 vCPUs (AMD EPYC).", "rev-vdW-DF2 single point on a slab in our DFT code, with a search for lower electronic states, 3 runs (100 to 121 atoms): 47 to 841 s each on 16 vCPUs (AMD EPYC).", "r²SCAN+rVV10 single point on a slab in our DFT code, with a search for lower electronic states, 2 runs (100 to 121 atoms): 266 to 333 s each on 16 vCPUs (AMD EPYC).", "optB88-vdW single point on a slab in our DFT code, with a search for lower electronic states, 2 runs (100 to 121 atoms): 78 to 103 s each on 16 vCPUs (AMD EPYC).", "RPBE single point on a slab in our DFT code, with a search for lower electronic states, 2 runs (100 to 121 atoms): 54 to 73 s each on 16 vCPUs (AMD EPYC).", "searches for saddles and their ends with a learned potential, and not DFT (121 atoms): 27 s on one shared H100.", "rev-vdW-DF2 force constants of an adsorbate by finite differences in our DFT code, 4 runs (121 atoms): 902 to 1,344 s each on 16 vCPUs (AMD EPYC)."]}